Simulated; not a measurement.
{"material": "NiGa with Pb on 3 of 10 Ga sites", "family": "alloyed compounds of solder joints and wire bonds", "design": {"compound": "NiGa", "pad_additive": "none", "pad_percent": 20, "solder_additive": "Pb", "solder_percent": 30}, "formula": "Ni10Ga7Pb3", "started_from": "a measured structure of the plain compound (Guérin and Guivarc’h, Journal of Applied Physics 66, 2122, 1989; Crystallography Open Database 1523760)", "space_group_of_that_start": "Pm-3m", "method": "r²SCAN, at 0 K, with the cell and atoms relaxed and without spin–orbit coupling", "check_against_measurements": {"summary": "For plain compounds the change of volume passed its check against diffraction, where differences between two missed by 1.6 percentage points (root mean square, 106 crystals), or 2.1 for those of Fe and Co (19). So did an additive's effect on it in alloys without Fe or Co, missing by 0.8 in 10 series. The heat was compared with calorimetry on 52 crystals, and on 11 additions, whose effects it missed by 3.7 kJ for each mole of atoms, against a bar of 2.5, and the energy above rivals is unchecked.", "properties": {"change of volume": {"bar": "missed, with an error in an additive's effect of 1.01 percentage points in alloys with Fe or Co, the only ones that missed, against a bar of 1 and 1.7 for predicting no change", "least_change_taken_as_resolved": "2.2 percentage points"}, "heat of reaction": {"bar": "missed, with an error in a change of 11 kJ for each mole of atoms, against a bar of 8 and 27 for predicting no change", "least_change_taken_as_resolved": "11.1 kJ/mol of atoms"}}}, "warnings": "The compound is in the lowest of the ordered structures that were tried, which isn't always the one that is known, and it may form only when hot or under pressure. Most measured compounds of Cu, Ni, Fe and Co give out more heat than is calculated, so a positive heat needn't mean that one doesn't form. The rivals are the elements and a list of binary compounds, calculated in the same way, with no solid solutions or ternary compounds. Phonons aren't tested.", "volume_change_on_forming_from_the_solid_elements_percent": -12.85, "heat_of_formation_kJ_per_mole_of_atoms": -13.05, "energy_above_its_rivals_kJ_per_mole_of_atoms": 17.85, "rivals_lowest_mixture_by_shares_of_the_atoms": {"Pb": 0.15, "Ni13Ga9": 0.838, "Ni2Ga3": 0.012}, "largest_move_of_an_atom_on_relaxing_angstrom": 1.03, "largest_strain_of_the_cells_shape_percent": 19.2, "passes_the_test_of_stability": false, "test_of_stability": "On relaxing, no atom moves by over 0.6 Å and the cell's shape strains by at most 12%. The crystal also lies at most 5 kJ for each mole of atoms above its rivals, or, if the compound without additives already lies above its own rivals, at most 5 kJ more than that.", "volume_cubic_angstrom_per_atom": 14.51, "density_g_per_cm3": 9.708, "structure_before_relaxing": {"cell_angstrom": [[6.8702, 0.0, 0.0], [-2.7481, 6.2966, 0.0], [-1.374, -0.5997, 6.7046]], "symbols": ["Ni", "Ga", "Ni", "Ga", "Ni", "Ga", "Ni", "Ga", "Ni", "Pb", "Ni", "Ga", "Ni", "Ga", "Ni", "Pb", "Ni", "Pb", "Ni", "Ga"], "fractional_positions": [[0.0, 0.0, 0.0], [0.75, 0.2, 0.85], [-0.0, 0.2, 0.6], [0.75, 0.4, 0.45], [0.5, 0.0, 0.5], [0.25, 0.2, 0.35], [0.0, 0.4, 0.2], [0.75, 0.6, 0.05], [0.5, 0.2, 0.1], [0.25, 0.4, 0.95], [0.0, 0.6, 0.8], [0.75, 0.8, 0.65], [0.5, 0.4, 0.7], [0.25, 0.6, 0.55], [0.0, 0.8, 0.4], [0.75, -0.0, 0.25], [0.5, 0.6, 0.3], [0.25, 0.8, 0.15], [0.5, 0.8, 0.9], [0.25, 0.0, 0.75]]}, "structure_after_relaxing": {"cell_angstrom": [[6.4148, -0.0084, -0.3848], [-2.54, 5.8107, 0.5693], [-1.5246, -0.1128, 7.8731]], "symbols": ["Ni", "Ga", "Ni", "Ga", "Ni", "Ga", "Ni", "Ga", "Ni", "Pb", "Ni", "Ga", "Ni", "Ga", "Ni", "Pb", "Ni", "Pb", "Ni", "Ga"], "fractional_positions": [[-0.04021, -0.0715, -0.10497], [0.74076, 0.1694, 0.7926], [0.01688, 0.20349, 0.61293], [0.7608, 0.42041, 0.48046], [0.48511, 0.01582, 0.51484], [0.24625, 0.22993, 0.3977], [-0.0103, 0.42924, 0.28307], [0.75233, 0.51657, -0.01369], [0.54937, 0.27524, 0.21585], [0.24466, 0.39213, 0.98783], [-0.00861, 0.58461, 0.75842], [0.74195, 0.80563, 0.61172], [0.51238, 0.39849, 0.68539], [0.24896, 0.60256, 0.55945], [0.01156, 0.82711, 0.44944], [0.7563, -0.01922, 0.16848], [0.49184, 0.61918, 0.35671], [0.22815, 0.85056, 0.17968], [0.50951, 0.76242, 0.82152], [0.26233, -0.01203, 0.74249]]}, "additives_sites": "One ordered arrangement, the lowest that the learned potential PET-MAD found on relaxing candidates. It also gave the starting volume.", "unused_percentage": "Where the design's additive is \"none\", nothing is added, and the percentage beside it has no effect.", "run_times": ["search of arrangements with the learned potential PET-MAD (20 atoms): 39 s on 16 vCPUs (Intel Xeon).", "r²SCAN relaxation of the cell, 2 runs (20 atoms): 3,630 to 5,316 s each on 16 vCPUs (Intel Xeon).", "r²SCAN bands in the DFT code (20 atoms): 793 s on 16 vCPUs (Intel Xeon)."]}